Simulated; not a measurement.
{"formula": "TbB6", "space_group": "Pm-3m", "property": "optical response and colour of a metal", "method": {"name": "r²SCAN", "program": "our DFT code", "known_error": "In our tests on 21 metals, its reflectance near 633 nm missed the measured one by 4 percentage points in the median, but by 19 to 28 in copper, TiN and AuAl₂, and in an earlier test by 38 in VN."}, "notes": ["The spectrum is that of independent particles, without local fields or spin–orbit coupling. The free electrons' damping isn't calculated, but taken as 0.1 eV. The transitions between bands are smeared by 0.1 eV, and their lifetimes, which would smooth peaks and dips, are left out.", "A reflectance is a flat surface's at normal incidence, and the colour is that of its mirror reflection in daylight. They and ε are means over polarisations. The film is free-standing and has that mean ε, and the sunlight is AM1.5G. The sphere is far smaller than the wavelength, and a value for a range is a mean over photon energy. The dip is the lowest clear local minimum from 390 to 750 nm, and its place is only rough.", "The 4f electrons of Tb are held in the core, so every transition from or to them is missing.", "The lowest plasmon is taken as the first energy at which ε₁ rises through zero with an ε₂ under 2, or under 5 if that zero is sharp. The strongest peak of energy loss can lie far higher.", "The remaining notes are on the crystal's structure and ground state.", "Tb is calculated as trivalent, with its 4f electrons held in the core, so their moment and levels are left out. Its PAW file is pslibrary's, regenerated with an added f projector that was set by agreement with VASP."], "values": {"unscreened_plasma_energy_of_free_electrons_eV": 5.97, "lowest_plasmon_eV": 1.96, "interband_onset_eV": null, "width_of_clear_window_above_plasmon_eV": 0.27, "reflectance_percent": {"450 nm": 26, "550 nm": 12, "633 nm": 16, "650 nm": 37}, "permittivity_at_633_nm": {"ε1": 0.03, "ε2": 0.96}, "dip_in_reflectance": {"wavelength_nm": 600, "reflectance_percent": 4}, "interband_ε2": {"0.5 eV": 7.1, "0.75 eV": 2.0, "1 eV": 0.82, "1.25 eV": 0.47, "1.5 eV": 0.46, "2 eV": 0.49, "3 eV": 5.6, "5 eV": 8.6}, "colour_CIELAB": {"L*": 42, "a*": 7, "b*": -25, "C*": 26}, "sunlight_absorbed_by_an_opaque_piece_percent": 40, "daylight_through_a_10_nm_film_percent": 83, "absorption_of_a_small_sphere_in_water_um2_per_um3": {"400 to 700 nm": 13, "700 to 1350 nm": 24}, "mean_interband_ε2_from_800_to_2500_nm": 1.5}, "structure": {"cell": {"a": 4.089}, "sites": [["Tb", "1a", 0, 0, 0], ["B", "6f", 0.1989, 0.5, 0.5]], "relaxed_in": "r²SCAN", "starting_structure": "a calculated one from the Materials Project"}, "ground_state": {"method": "r²SCAN", "program": "our DFT code", "energy_above_hull_meV_per_atom": 5, "magnetic_order_without_4f_moments": "none"}, "notes_on_the_results": {"notes": ["With the transitions between bands, the lowest plasmon lies at 1.96 eV, where the mean ε₁ rises through zero and ε₂, with the free electrons' part, is 0.96.", "Up to 8 eV, the mean ε₂ of the transitions between bands has local peaks of 10 at 3.5 eV and 9.4 at 6.2 eV. It is already over 1 at 0.3 eV, the lowest energy that is looked at, so no onset is given. But it falls under 1 higher up. Counting only energies below 5 eV, it stays there longest from 0.94 eV, and that stretch ends at 2.22 eV. It stays under 1 from the plasmon up to 2.22 eV, which is a clear window of 0.27 eV.", "Between 0.5 and 5 eV, a small sphere of it in water absorbs with its most prominent peak at 1.73 eV, where its cross-section for each volume is 158 μm² per μm³ and ε is −3.5 + 1.2i. The sphere's plasmon needs ε₁ near −3.5 and a small ε₂."]}, "run_times": {"this_property": ["Our DFT code, r²SCAN single point with independent-particle optics (7 atoms, 864 k-points, 29 empty bands): 54 s on 4 vCPUs (AMD EPYC)."]}}